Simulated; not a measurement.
{"formula": "PdAu2Sn2Sb2", "space_group": "C2/m", "property": "relaxed structure and formation energy", "method": {"name": "r²SCAN", "program": "dft", "known_error": "On compounds other than oxides and halides in our tests, it missed measured formation enthalpies by 0.06 eV per atom and volumes by 1.6% on average. Its competing phases and elements may have used any of our builds. Put on one zero, their energies agreed within 0.13 meV per atom in nine of ten, but about one magnetic run in fifty ended in another state."}, "notes": ["A learned potential took the relaxation's first steps, and DFT finished it. No distortion of lower symmetry was looked for, except any that an order of spins or orbitals brings, so the crystal may be unstable against one.", "The values with spin–orbit coupling rest on a further run, with no atom moved. All the others leave it out.", "The hull is built from a list of measured and predicted phases of these elements, in the same method. Most of those were relaxed by a learned potential and then loosely by DFT, which in a few left the potential's cell as it was.", "In our tests the cohesive energies of 22 transition metals missed by 0.4 eV per atom on average, and a compound carries its elements' errors in proportion.", "The states at the Fermi level are averaged over about 0.1 eV.", "The formation energy is relative to fcc Pd (ferromagnetic in r²SCAN, unlike the real metal; the moments lower that metal by about 10 meV per Pd atom), fcc Au, grey Sn and rhombohedral Sb.", "Our list of phases has no other structure of this formula, so none was compared.", "r²SCAN puts grey tin, the reference for Sn, about 0.1 eV per atom too far below white tin, the metal (against the real difference in Mehl et al., arXiv:2010.07168). So a metal's formation energy can be about 0.1 eV too high for each Sn atom, as our fit to measured intermetallics also finds, with a wide scatter. That changes its energy above the hull only where elemental Sn is a competing phase."], "structure": {"cell": {"a": 12.838, "b": 4.293, "c": 7.039, "beta": 122.92}, "sites": [["Pd", "2a", 0, 0, 0], ["Au", "4i", 0.2676, 0, 0.281], ["Sn", "4i", 0.3711, 0, 0.0234], ["Sb", "4i", 0.1036, 0, 0.4541]], "relaxed_in": "r²SCAN", "before_relaxation": {"source": "a calculated one from the Alexandria database", "space_group": "C2/m", "cell": {"a": 13.016, "b": 4.335, "c": 7.06, "beta": 122.84}, "sites": [["Pd", "2a", 0, 0, 0], ["Au", "4i", 0.2675, 0, 0.2842], ["Sn", "4i", 0.3731, 0, 0.0264], ["Sb", "4i", 0.1016, 0, 0.4541]]}}, "values": {"formation_energy_eV_per_atom": -0.207, "energy_above_hull_meV_per_atom": 15, "cohesive_energy_eV_per_atom": 3.43, "band_gap_eV": 0.0, "states_at_fermi_level_per_eV_per_atom": 0.43, "unenhanced_sommerfeld_coefficient_mJ_per_K2_per_mol_of_atoms": 1.01, "density_g_per_cm3": 10.01, "volume_Å3_per_atom": 23.26, "magnetic_order": "none", "formation_energy_with_spin_orbit_eV_per_atom": -0.215, "band_gap_with_spin_orbit_eV": 0.0, "states_at_fermi_level_with_spin_orbit_per_eV_per_atom": 0.43, "dimensions_of_bonding": 3, "is_polar": false, "nearest_neighbours_Å": {"Pd–Sb": 2.71, "Au–Sb": 2.73, "Pd–Sn": 2.77}, "neighbours": {"Pd": "2 Sb at 2.71 Å, 4 Sn at 2.77 Å and 2 Au at 2.89 Å", "Au": "3 Sb (2 at 2.73 and 1 at 2.95 Å), 3 Sn (1 at 2.77 and 2 at 2.87 Å) and 1 Pd at 2.89 Å", "Sn": "2 Pd at 2.77 Å, 3 Au (1 at 2.77 and 2 at 2.87 Å), 1 Sn at 3.50 Å and 3 Sb at 3.59 Å", "Sb": "1 Pd at 2.71 Å, 3 Au (2 at 2.73 and 1 at 2.95 Å), 1 Sb at 3.06 Å and 3 Sn at 3.59 Å"}, "shortest_distances_of_other_pairs_Å": {"Au–Au": 3.98}, "lowest_mixture_of_other_formulas": [{"formula": "AuSn", "space_group": "P6_3/mmc", "share_of_atoms": 0.429, "formation_energy_eV_per_atom": -0.13, "structure_is_from": "the Materials Project"}, {"formula": "Pd3AuSb8", "space_group": "R-3", "share_of_atoms": 0.429, "formation_energy_eV_per_atom": -0.28, "structure_is_from": "the Materials Project"}, {"formula": "PdAuSn2", "space_group": "P-3m1", "share_of_atoms": 0.143, "formation_energy_eV_per_atom": -0.327, "structure_is_from": "the Materials Project"}], "energy_above_that_mixture_meV_per_atom": 15}, "notes_on_the_results": {"notes": ["No lower state came from starting with parallel spins."]}, "run_times": {"relaxation_and_ground_state": ["The learned potential PET-MAD, first guess at the structure, which DFT may not use (7 atoms): 16 s on 4 vCPUs (AMD EPYC).", "r²SCAN single point, 4 runs (7 atoms): from 11 s (192 k-points, light settings) to 19 s (192 k-points, spin-polarised, light settings) on 4 vCPUs (AMD EPYC), summing to 59 s.", "r²SCAN single point (7 atoms, 576 k-points): 10 s on 16 vCPUs (AMD EPYC).", "r²SCAN relaxation, 2 runs (7 atoms): 16 s (270 k-points, 6 steps) and 20 s (576 k-points, 4 steps) on 16 vCPUs (AMD EPYC).", "r²SCAN single point with band energies (7 atoms, 288 k-points, bands at 372 k-points): 18 s on 16 vCPUs (AMD EPYC).", "r²SCAN single point with density of states (7 atoms, 135 k-points, 1,080-point k-mesh for the density of states): 13 s on 16 vCPUs (AMD EPYC).", "r²SCAN+SOC single point with density of states (7 atoms, 135 k-points, 1,080-point k-mesh for the density of states): 35 s on 16 vCPUs (AMD EPYC).", "Together these used 35 vCPU-minutes."]}}